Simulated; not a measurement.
{"material": "amorphous Si₆₉Zr₂₄B₇ oxynitride with 30% N", "nominal_atomic_percent": {"B": 2.58, "N": 18.92, "O": 44.16, "Si": 25.47, "Zr": 8.86}, "how_its_cells_were_made": "The learned potential PET-MAD-S 1.6 cooled 6 melts of about 100 atoms (starting temperature 4100 to 4400 K) at 110 to 120 K/ps, with its pressure corrected to DFT's, to 45% of their starting temperature, and then to 300 K in a few ps. VASP, in r²SCAN+rVV10 without spin, then relaxed each glass's atoms and volume at 0 K. Springs kept the hot anions from pairing. So fast a quench leaves more disorder than a real glass has, and the composition may really crystallise or unmix.", "cell": "Number 6 of 6. One cell's values scatter about the glass's.", "atoms_in_the_cell": {"B": 3, "N": 19, "O": 44, "Si": 25, "Zr": 9}, "structure": {"method": "A learned potential's quench, last relaxed in r²SCAN+rVV10 by our DFT code.", "cubic_cell_side_angstrom": 10.919, "positions_angstrom": {"B": [[6.01, 0.8, 0.58], [3.58, 2.91, 3.29], [10.89, 2.62, 1.61]], "N": [[2.92, 3.99, 4.01], [9.65, 4.77, 7.46], [7.16, 6.04, 7.12], [6.89, 8.59, 6.75], [3.62, 3.32, 1.87], [8.32, 3.1, 9.41], [5.42, 1.99, 0.12], [2.85, 7.72, 5.59], [2.73, 2.44, 10.09], [7.38, 0.72, 0.95], [9.0, 10.09, 6.03], [5.19, 4.97, 2.84], [8.23, 9.32, 2.21], [7.33, 4.87, 4.56], [0.94, 3.13, 0.69], [1.3, 6.5, 7.61], [9.5, 7.58, 7.65], [7.17, 4.68, 0.71], [5.46, 6.79, 5.04]], "O": [[8.18, 5.81, 9.5], [0.81, 0.93, 5.77], [3.35, 5.06, 6.54], [9.06, 4.96, 2.55], [2.99, 2.45, 6.19], [0.64, 8.98, 6.62], [9.49, 1.87, 7.06], [9.72, 2.08, 1.2], [0.37, 2.5, 2.93], [8.77, 7.77, 4.98], [0.57, 8.75, 9.19], [7.13, 0.84, 6.56], [9.38, 9.26, 10.7], [2.5, 9.52, 2.4], [10.84, 1.7, 9.56], [9.39, 3.23, 4.65], [8.56, 0.13, 8.74], [6.71, 8.76, 10.8], [0.95, 4.03, 8.79], [4.34, 1.84, 3.63], [4.48, 7.09, 7.54], [4.61, 9.08, 3.95], [1.0, 4.17, 6.11], [4.08, 8.21, 0.32], [3.4, 6.82, 3.2], [0.68, 10.37, 0.5], [7.46, 3.36, 6.91], [5.86, 4.35, 9.3], [4.64, 9.83, 9.26], [8.68, 7.06, 0.79], [5.02, 1.26, 8.19], [5.09, 10.58, 0.88], [0.38, 10.75, 3.22], [2.74, 0.16, 7.5], [7.4, 2.83, 2.94], [2.9, 0.02, 4.8], [2.46, 0.97, 1.72], [0.36, 8.25, 3.79], [8.79, 0.44, 3.6], [4.83, 10.13, 6.56], [7.09, 6.71, 2.67], [0.7, 7.83, 0.67], [6.28, 10.91, 3.41], [2.65, 5.61, 1.34]], "Si": [[0.07, 9.01, 10.7], [8.67, 6.13, 8.01], [7.38, 4.73, 6.16], [5.16, 9.28, 10.71], [8.57, 8.47, 6.45], [8.4, 3.91, 3.61], [2.56, 3.93, 5.66], [8.02, 5.84, 1.61], [1.04, 2.81, 9.89], [2.98, 6.63, 6.9], [8.85, 3.2, 7.79], [2.38, 0.94, 6.1], [8.16, 8.6, 0.67], [2.52, 2.51, 0.88], [5.93, 7.19, 6.7], [0.28, 7.94, 7.8], [6.21, 5.91, 3.78], [7.66, 0.0, 2.46], [3.49, 5.02, 2.63], [0.5, 4.89, 7.5], [4.1, 7.62, 4.46], [8.61, 0.45, 7.17], [1.37, 10.66, 1.93], [7.34, 4.46, 9.96], [4.31, 10.76, 7.95]], "Zr": [[8.99, 1.37, 10.35], [2.54, 7.55, 1.36], [6.47, 10.27, 5.55], [5.94, 3.34, 1.72], [4.18, 10.84, 3.03], [10.39, 1.55, 4.36], [4.66, 2.73, 9.37], [1.59, 9.21, 4.96], [9.53, 9.18, 3.83]]}}, "density": {"method": "The volume that VASP's r²SCAN+rVV10 gave after the learned potential's quench.", "known_error": "It was 4% from the measured density (root mean square) in 45 oxide glasses and dense films.", "g_per_cm3": 3.22}, "thermal_conductivity": {"method": "Calculated by the harmonic theory of Allen and Feldman, in r²SCAN+rVV10 without spin, by our plane-wave PAW DFT code. That relaxed the cell's atoms again at its volume, to 0.003 eV/Å, and found its force constants by perturbation theory, at 500 eV and Γ. They were interpolated to 4×4×4 wavevectors, with the long-ranged forces of the Born charges. A mode's diffusivity sums its couplings to the others by the heat flux, and we gave that sum's delta function a Gaussian's standard deviation of 1.5 meV, which is four spacings of the lower half of the modes. The modes have Bose–Einstein statistics, and the structure is frozen at every temperature. Anharmonicity, the long free paths of sound waves, any electrons' heat and a film's interfaces are left out.", "known_error": "It usually reads low, and it failed its check on films. For about 55 bulk oxide glasses at room temperature, it gave a median 0.8 of the measured value, and 0.65 to 1.1 for eight in ten. About a quarter of those were measured as diffusivities, which we multiplied by our own heat capacities. For 19 oxide and nitride films the median was 0.8 too, but that range was 0.5 to 1.6, and it predicted the changes between one laboratory's films no better than assuming none. In–Zn and In–Ga–Zn oxides read 0.45 to 0.75, and no oxide of Hf or Zr could be checked. Other temperatures are nearly unchecked, and the cold values can be much lower still, as Si₃N₄'s was at 100 K.", "at_300_k_w_per_m_k": 0.765, "along_x_y_and_z_at_300_k_w_per_m_k": [0.75, 0.749, 0.796], "by_temperature_w_per_m_k": {"100 K": 0.376, "150 K": 0.523, "200 K": 0.628, "250 K": 0.705, "300 K": 0.765, "400 K": 0.848, "500 K": 0.901, "600 K": 0.936}}, "dielectric_response": {"method": "Perturbation theory in r²SCAN+rVV10 by our DFT code, on a shifted 2×2×2 mesh, with the ions' part from the harmonic modes at Γ. One soft mode can dominate that part in a cell.", "known_error": "These weren't themselves checked against measurements. In 356 oxide cells both constants were a median 2% above those of a method in VASP, whose static constant erred by about 25% against measured oxides. That one was 1.6 to 1.8 times too high for five of nine films with much La or Zr, and only 0.4 to 0.6 of the four highest measured constants, those of Nb₂O₅, SrTa₂O₆, LaLuO₃ and a bismuth borate.", "electronic_dielectric_constant": 3.28, "static_dielectric_constant": 9.24, "mean_born_charges_e": {"B": 2.11, "N": -2.3, "O": -1.94, "Si": 3.35, "Zr": 4.36}}, "run_times": ["r²SCAN+rVV10 relaxation, perturbation theory with a field and Allen–Feldman sums in our DFT code (100 atoms): 438 s on 16 vCPUs (AMD EPYC)."]}